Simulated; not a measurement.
{"formula": "GaNbO4", "space_group": "Pnc2", "property": "Seebeck coefficient against doping and temperature", "of": {"carriers": "holes"}, "method": {"name": "Boltzmann equation at a constant relaxation time, on HSE06's bands with spin–orbit coupling, as our own script fitted them to its levels and r²SCAN's", "program": "The DFT code and BoltzTraP2 26.3.1", "known_error": "In our only tests with gaps over 1 eV in r²SCAN, on three oxides and TiCoSb, whose gaps reach 2.2 eV, it fell short of all 14 measured coefficients, typically by a third."}, "notes": ["BoltzTraP2 interpolated the bands from 264 k-points that symmetry leaves distinct, and misses further points near the edges by about 1 meV.", "Each mass is that of one parabolic band with as many holes and the same conductivity or Seebeck coefficient.", "The values without an axis are for grains of all orientations side by side.", "While one sign of carrier conducts, the coefficient depends on how the relaxation time changes with energy, and not on its length. The second set of values has scattering in proportion to the density of states, which in doped crystals missed measurements by more, nearly always falling short, and sometimes had the wrong sign.", "Doping only moves the Fermi level in the static crystal's bands, which is crude at 10²¹ per cm³. Phonon drag and polarons are left out, and whether the crystal can be so doped or so heated isn't calculated.", "The remaining notes are on the crystal's structure and ground state.", "In a wide-gap oxide of Ti, V, Nb, Ta, Mo or W, the gap in r²SCAN is typically 0 to 15% below the measured edge of absorption, by our tests."], "caution": "Some of these results are doubtful; see the notes after them.", "values": {"net_doping_per_cm3": [1e+18, 1e+19, 1e+20, 1e+21], "seebeck_coefficient_microvolt_per_K": {"300 K": [685, 487, 289, 99], "600 K": [749, 551, 352, 159], "900 K": [795, 597, 399, 205]}, "seebeck_coefficient_with_scattering_by_density_of_states_microvolt_per_K": {"300 K": [664, 466, 271, 82], "600 K": [720, 522, 323, 123], "900 K": [753, 554, 356, 157]}, "seebeck_coefficient_by_axis_microvolt_per_K": {"a": {"300 K": [691, 493, 297, 115], "600 K": [773, 575, 377, 187], "900 K": [827, 629, 431, 239]}, "b": {"300 K": [725, 527, 328, 128], "600 K": [793, 595, 397, 201], "900 K": [844, 646, 448, 254]}, "c": {"300 K": [680, 481, 283, 90], "600 K": [736, 538, 339, 143], "900 K": [775, 576, 378, 182]}}, "conductivity_over_relaxation_time_1e18_per_ohm_m_s": {"300 K": [0.013, 0.13, 1.3, 12], "600 K": [0.012, 0.12, 1.1, 11], "900 K": [0.0096, 0.096, 0.95, 8.8]}, "conductivity_over_relaxation_time_by_axis_1e18_per_ohm_m_s": {"a": {"300 K": [0.0063, 0.063, 0.62, 6.4], "600 K": [0.0063, 0.063, 0.63, 6.3], "900 K": [0.006, 0.06, 0.6, 5.9]}, "b": {"300 K": [0.003, 0.03, 0.31, 3.8], "600 K": [0.0037, 0.037, 0.37, 4.0], "900 K": [0.0038, 0.038, 0.38, 3.9]}, "c": {"300 K": [0.03, 0.3, 3.0, 27], "600 K": [0.025, 0.25, 2.4, 22], "900 K": [0.019, 0.19, 1.9, 17]}}, "fermi_level_below_the_valence_band_top_eV": {"300 K": [-0.15, -0.09, -0.03, 0.07], "600 K": [-0.34, -0.22, -0.1, 0.04], "900 K": [-0.56, -0.38, -0.2, 0.0]}, "conductivity_mass_in_electron_masses": {"300 K": [2.2, 2.2, 2.2, 2.3], "600 K": [2.4, 2.4, 2.5, 2.6], "900 K": [2.9, 2.9, 3.0, 3.2]}, "seebeck_mass_in_electron_masses": {"300 K": [4.4, 4.4, 4.3, 3.5], "600 K": [3.6, 3.6, 3.6, 3.3], "900 K": [3.4, 3.4, 3.4, 3.4]}, "highest_power_factor_over_relaxation_time_1e10_W_per_m_K2_s": {"300 K": 15, "600 K": 27, "900 K": 37}, "doping_at_that_power_factor_per_cm3": {"300 K": 4e+20, "600 K": 8e+20, "900 K": 1e+21}, "seebeck_coefficient_at_that_power_factor_microvolt_per_K": {"300 K": 169, "600 K": 174, "900 K": 205}, "gap_of_these_bands_eV": 4.66}, "structure": {"cell": {"a": 4.913, "b": 4.657, "c": 5.58}, "sites": [["Ga", "2a", 0, 0, 0], ["Nb", "2b", 0.5, 0, 0.3658], ["O", "4c", 0.1809, 0.2295, 0.2783], ["O", "4c", 0.3248, 0.7241, 0.5569]], "relaxed_in": "r²SCAN", "starting_structure": "a calculated one from the Alexandria database"}, "ground_state": {"method": "r²SCAN", "program": "dft", "energy_above_hull_meV_per_atom": 22, "magnetic_order": "none"}, "notes_on_the_results": {"notes": ["The bands are r²SCAN's, corrected by a fit to HSE06's own levels at 58 k-points. Near the edges the fit misses a point that is left out of it by about 5 meV, on average.", "The bands have a gap of 4.66 eV, against a gap of 3.56 eV in r²SCAN with spin–orbit coupling.", "Within 0.3 eV of their top, the valence bands have maxima at a point near k = (0.15, 0.08, 0) (2 valleys, in one spin–orbit branch), at Γ (one valley, in one spin–orbit branch, 0.01 eV lower), at the zone-boundary point k = (0, 0.5, 0) (one valley, in one spin–orbit branch, 0.25 eV lower), at the zone-boundary point k = (0, 0, 0.5) (one valley, 0.28 eV lower) and further off at other points. Here k is in the reciprocal axes of the conventional cell. Valleys with a barrier of under 15 meV between them count as one. Where the coupling parts the spins, a valley that is named for a point may lie beside it.", "The highest power factor is sought among the dopings of 10¹⁷ to 10²¹ per cm³ that give the coefficient the carriers' own sign, and leave the Fermi level within 0.5 eV of the gap. At 900 K it is still rising at one of those limits.", "The remaining notes are on the crystal's structure and ground state.", "The crystal lies 22 meV per atom above another structure of this formula, one from the Materials Project in space group C2/m."]}, "run_times": {"this_property": ["r²SCAN+SOC single point with band energies, 4 runs (12 atoms, 72 k-points): from 11 s (bands at 12 k-points) to 19 s (bands at 118 k-points) on 16 vCPUs (AMD EPYC), summing to 61 s.", "r²SCAN+SOC single point with band energies, 2 runs (12 atoms, 72 k-points, bands at 4 k-points): 12 to 17 s each on 4 vCPUs.", "Gaussian-process model of a hybrid's correction to the bands, 4 runs: 2 to 5 s each on 4 vCPUs (Intel Xeon), summing to 13 s.", "HSE06+SOC single point with band energies, 3 runs (12 atoms, 36 k-points, light settings): from 56 s (bands at 14 k-points) to 64 s (bands at 18 k-points) on 16 vCPUs (AMD EPYC), summing to 3.0 min.", "BoltzTraP2, band interpolation and Boltzmann transport (12 atoms, 24 bands, 264 irreducible k-points): 10 s on 4 vCPUs (Intel Xeon).", "BoltzTraP2, band interpolation and search for valleys (12 atoms, 24 bands, 264 irreducible k-points): 5 s on 4 vCPUs (Intel Xeon).", "Together these used 68 vCPU-minutes."]}}